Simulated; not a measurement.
{"material": "amorphous Si₆₈H₁₈N₁₄ at 2.015 g/cm³", "family": "covalent amorphous films", "design": {"base": "Si", "second": "H", "second_percent": 18, "third": "N", "third_percent": 14, "fourth": null, "fourth_percent": 0, "packing": 85}, "nominal_atomic_percent": {"H": 18.0, "N": 14.0, "Si": 68.0}, "method": "One cell of this glass, which learned potentials quenched from the melt and DFT then relaxed. One cell's values scatter about the glass's. Springs hindered gas molecules from forming while it was hot, and where there is Si they also hinder any O from bonding to C or H. The density is an input. So fast a quench leaves far more dangling bonds than a real film has, and the composition may really crystallise or unmix. VASP then calculated the cells in r²SCAN+rVV10 at one k-point, without spin. A cell counts as relaxed if no force is over 0.15 eV/Å. A learned potential proposes how the ions follow a strain or a field, and directions in which it slides are pinned. That can leave one cell's modulus a fifth too high. The moduli are Voigt's averages, an upper bound. Neighbours are counted within 0.4 Å of the sum of their covalent radii but not across four-membered rings, and their means are over the atoms other than hydrogen. The mean bond length averages each kind of bond's median, and leaves out bonds to hydrogen. The formation energy is from the elements' crystals and molecules, whose runs had their own cutoff and k-meshes, with no correction. The electrons' responses are plain r²SCAN's. The spectrum is of independent electrons on a finer mesh, with the empty bands raised by HSE06's shift. The index is at 633 nm, from ε∞ in a finite field, with that spectrum's dispersion. A defect's absorption can pull a cell's index below √ε∞.", "check_against_measurements": {"summary": "Against measurements on deposited films, at their measured densities, this method's mean error, and its root-mean-square error in a change, were: Young's modulus 15% high and 31% (9 cases, and 4 with no value); index 31% high and 76% (10 cases, and 7 with no value); dielectric constant κ 4% low and 23% (13 cases, and 1 with no value). Over amorphous materials of all sorts, they were 1% high and 2% for 50 bond lengths, and 1% high and 13% for 53 coordination numbers. The index did no better than predicting no change. No formation energy or thermal conductivity was compared.", "properties": {"Young's modulus": {"bar": "missed, with an error in a change of 31%, against a bar of 22% and 143% for predicting no change", "least_change_taken_as_resolved": "37%"}, "dielectric constant κ": {"bar": "missed, with an error in a change of 23%, against a bar of 15% and 40% for predicting no change", "least_change_taken_as_resolved": "27%"}, "mean bond length": {"bar": "missed, with an error in a change of 2.7% among films, against a bar of 2% and 22% for predicting no change", "least_change_taken_as_resolved": "4%"}, "mean coordination number": {"bar": "missed, with an error in a change of 13% (15% among films), against a bar of 10% and 69% for predicting no change", "least_change_taken_as_resolved": "17%"}}, "failed": {"refractive index": "an error in a change of 76%, against a bar of 3.5% and 18% for predicting no change"}}, "atoms_in_the_cell": {"H": 20, "N": 16, "Si": 77}, "density_g_per_cm3": 2.015, "youngs_modulus_gpa": 83.609, "mean_coordination": 3.774, "mean_bond_length_angstrom": 2.206, "formation_energy_ev_per_atom": -0.05, "pressure_gpa": -2.376, "static_dielectric_constant": 10.635, "refractive_index": 3.459, "bulk_modulus_gpa": 48.77, "shear_modulus_gpa": 34.427, "electronic_dielectric_constant": 8.894, "hse06_gap_between_levels_at_gamma_ev": 1.126, "failures": [], "structure_from_the_learned_potential": {"cubic_cell_side_angstrom": 12.564, "positions_angstrom": {"H": [[8.423, 4.686, 6.329], [10.655, 7.168, 5.36], [3.955, 0.721, 9.082], [8.378, 1.636, 5.835], [10.926, 11.551, 11.513], [7.08, 5.662, 2.558], [7.663, 0.397, 2.721], [3.807, 7.803, 3.433], [3.877, 2.688, 7.865], [9.397, 0.284, 4.161], [10.411, 6.051, 8.63], [6.013, 2.214, 2.049], [11.16, 0.568, 1.514], [6.626, 2.971, 6.743], [10.113, 3.177, 4.614], [10.27, 9.003, 3.308], [8.776, 7.121, 4.672], [7.265, 9.865, 7.914], [6.306, 3.857, 3.96], [10.692, 0.459, 6.972]], "N": [[7.684, 10.297, 10.413], [10.793, 8.476, 7.803], [10.575, 0.85, 0.736], [8.833, 11.033, 0.503], [4.569, 9.989, 4.532], [9.734, 12.031, 4.658], [11.577, 10.752, 6.294], [7.234, 10.782, 4.12], [9.149, 9.527, 5.747], [9.574, 10.994, 8.205], [9.219, 7.701, 10.162], [6.017, 11.656, 12.424], [9.585, 9.686, 2.986], [6.662, 8.225, 5.286], [8.569, 0.202, 11.325], [8.445, 7.2, 7.279]], "Si": [[5.073, 0.518, 11.951], [1.658, 11.429, 10.6], [10.071, 2.973, 10.541], [1.147, 4.208, 8.168], [5.972, 5.218, 3.452], [2.763, 9.787, 9.039], [0.493, 0.937, 4.778], [0.777, 9.382, 11.475], [0.602, 2.804, 2.909], [7.893, 10.896, 8.768], [0.175, 5.753, 6.702], [5.579, 2.437, 0.638], [5.408, 10.998, 1.412], [8.321, 8.02, 5.746], [8.916, 1.096, 9.86], [7.625, 11.369, 11.801], [1.112, 8.07, 9.549], [1.708, 2.28, 0.767], [9.433, 6.553, 11.588], [10.248, 9.906, 7.027], [0.536, 9.868, 6.19], [7.532, 5.706, 6.966], [11.097, 3.967, 1.979], [3.815, 7.067, 6.247], [2.291, 5.962, 9.485], [7.758, 8.569, 10.684], [5.953, 6.595, 5.412], [3.017, 11.656, 1.744], [6.524, 12.136, 3.229], [5.206, 1.207, 9.728], [3.579, 4.745, 11.039], [9.793, 4.45, 3.856], [3.481, 2.181, 4.778], [3.906, 7.591, 8.616], [5.947, 7.205, 9.853], [2.531, 0.15, 3.865], [2.006, 5.84, 5.263], [12.463, 7.991, 7.549], [3.955, 11.446, 5.294], [10.734, 2.501, 0.221], [6.551, 4.102, 11.92], [9.527, 9.63, 1.244], [2.642, 2.589, 7.031], [1.363, 9.997, 1.963], [0.276, 7.127, 1.294], [6.039, 8.682, 1.801], [6.802, 5.129, 9.069], [0.182, 3.426, 11.962], [1.404, 0.619, 7.141], [6.163, 9.406, 4.14], [3.923, 5.211, 2.268], [2.687, 0.265, 12.325], [4.268, 7.263, 1.07], [8.039, 8.02, 0.41], [5.242, 6.145, 11.821], [7.031, 1.566, 6.46], [8.921, 10.53, 4.346], [8.461, 4.642, 10.711], [3.411, 8.664, 4.594], [3.578, 3.632, 0.575], [9.874, 12.216, 12.329], [11.19, 12.252, 5.524], [0.535, 6.917, 3.656], [0.196, 0.404, 9.191], [1.179, 9.111, 4.104], [11.927, 9.285, 0.797], [7.086, 0.547, 8.553], [5.291, 3.554, 9.966], [2.475, 4.102, 3.79], [10.479, 12.449, 8.574], [9.688, 7.337, 8.504], [11.591, 5.49, 0.169], [11.304, 5.927, 4.858], [12.398, 2.806, 9.725], [2.416, 11.032, 7.029], [2.168, 8.284, 0.55], [5.389, 0.752, 4.991]]}}, "structure_relaxed_by_dft": {"cubic_cell_side_angstrom": 12.564, "positions_angstrom": {"H": [[8.46, 4.677, 6.4], [10.666, 7.197, 5.289], [3.947, 0.747, 9.049], [8.366, 1.663, 5.822], [10.883, 11.428, 11.403], [7.024, 5.676, 2.578], [7.663, 0.387, 2.695], [3.807, 7.727, 3.487], [3.911, 2.747, 7.788], [9.388, 0.273, 4.125], [10.433, 6.061, 8.649], [6.019, 2.205, 2.063], [11.508, 0.426, 1.201], [6.566, 2.967, 6.735], [10.265, 3.181, 4.716], [10.318, 9.051, 3.328], [8.819, 7.096, 4.706], [7.25, 9.882, 7.897], [6.207, 3.848, 3.971], [10.679, 0.531, 6.984]], "N": [[7.678, 10.302, 10.403], [10.781, 8.501, 7.815], [10.739, 0.75, 0.619], [8.847, 11.018, 0.479], [4.569, 9.959, 4.526], [9.72, 12.037, 4.657], [11.569, 10.772, 6.28], [7.225, 10.774, 4.106], [9.142, 9.534, 5.756], [9.56, 11.034, 8.182], [9.213, 7.705, 10.194], [5.998, 11.661, 12.417], [9.575, 9.674, 3.006], [6.686, 8.205, 5.269], [8.577, 0.202, 11.329], [8.45, 7.205, 7.306]], "Si": [[5.075, 0.545, 11.941], [1.645, 11.427, 10.623], [10.108, 2.96, 10.571], [1.135, 4.246, 8.162], [5.925, 5.229, 3.482], [2.726, 9.8, 9.037], [0.487, 0.962, 4.763], [0.733, 9.386, 11.505], [0.566, 2.862, 2.916], [7.879, 10.913, 8.761], [0.16, 5.784, 6.69], [5.598, 2.445, 0.649], [5.386, 11.011, 1.407], [8.344, 8.01, 5.758], [8.896, 1.12, 9.874], [7.617, 11.37, 11.802], [1.053, 8.104, 9.57], [1.73, 2.293, 0.804], [9.432, 6.527, 11.602], [10.238, 9.923, 7.027], [0.527, 9.868, 6.166], [7.551, 5.698, 6.993], [11.027, 3.936, 2.06], [3.822, 7.066, 6.302], [2.248, 5.995, 9.516], [7.738, 8.572, 10.693], [5.95, 6.588, 5.446], [2.983, 11.662, 1.742], [6.524, 12.134, 3.215], [5.192, 1.24, 9.714], [3.556, 4.761, 11.05], [9.713, 4.392, 3.952], [3.475, 2.188, 4.709], [3.906, 7.608, 8.661], [5.96, 7.186, 9.853], [2.524, 0.133, 3.878], [2.028, 5.847, 5.305], [12.455, 8.01, 7.557], [3.963, 11.424, 5.285], [10.758, 2.464, 0.263], [6.556, 4.105, 11.925], [9.508, 9.613, 1.258], [2.657, 2.625, 6.983], [1.347, 9.97, 1.966], [0.31, 7.097, 1.309], [6.012, 8.694, 1.809], [6.814, 5.11, 9.081], [0.173, 3.414, 11.997], [1.424, 0.647, 7.111], [6.166, 9.386, 4.131], [3.892, 5.26, 2.276], [2.69, 0.297, 12.32], [4.26, 7.283, 1.053], [7.993, 8.031, 0.422], [5.24, 6.143, 11.825], [7.016, 1.574, 6.439], [8.906, 10.526, 4.355], [8.485, 4.621, 10.7], [3.409, 8.631, 4.614], [3.603, 3.655, 0.597], [9.91, 12.158, 12.269], [11.192, 12.251, 5.482], [0.555, 6.879, 3.667], [0.211, 0.406, 9.155], [1.177, 9.075, 4.102], [11.895, 9.239, 0.828], [7.074, 0.568, 8.54], [5.266, 3.58, 9.98], [2.453, 4.142, 3.788], [10.468, 12.486, 8.538], [9.693, 7.347, 8.529], [11.607, 5.452, 0.231], [11.297, 5.922, 4.831], [12.43, 2.812, 9.738], [2.408, 11.029, 7.012], [2.163, 8.283, 0.538], [5.378, 0.745, 4.971]]}}, "run_times": ["melt and quenches on learned NEPs in LAMMPS, and an anneal on PET-MAD-S 1.6, 6 runs (112 to 113 atoms): 3,618 to 4,423 s each on 4 vCPUs (AMD EPYC).", "r²SCAN+rVV10 relaxation in VASP, 6 runs (112 to 113 atoms): 311 to 954 s each on 16 vCPUs (AMD EPYC, Intel Xeon).", "r²SCAN response to a field in VASP, 4 runs (112 to 113 atoms): 1,121 to 1,400 s each on 16 vCPUs (AMD EPYC, Intel Xeon).", "r²SCAN+rVV10 force constants in VASP, 4 runs (112 to 113 atoms): 525 to 654 s each on 16 vCPUs (AMD EPYC, Intel Xeon).", "r²SCAN+rVV10 elastic constants in VASP, 6 runs (112 to 113 atoms): 824 to 1,446 s each on 16 vCPUs (AMD EPYC, Intel Xeon).", "HSE06 levels in VASP, 4 runs (112 to 113 atoms): 91 to 118 s each on 16 vCPUs (AMD EPYC, Intel Xeon).", "r²SCAN optical spectrum in VASP, 4 runs (112 to 113 atoms): 460 to 620 s each on 16 vCPUs (AMD EPYC, Intel Xeon).", "r²SCAN response to a field in VASP (again, by damped steps, as the Born charges had missed their sum rule) (112 atoms): 2,930 s on 16 vCPUs (AMD EPYC)."]}